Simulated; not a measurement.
{"conductor": "Cu (fcc)", "boundary": "Σ5 (210)[001] symmetric tilt boundary", "disorientation_deg": 36.9, "guest": "Zn", "series": ["The resistance that guests add to the Σ5 (210)[001] symmetric tilt boundary of Cu (fcc)", "The resistance that Zn adds to conductors' grain boundaries"], "method": "Landauer transmission at zero bias between two semi-infinite perfect crystals, from plane-wave PAW DFT in our DFT code, in r²SCAN, PBEsol and LAK (the meta-GGA of Lebeda, Aschebrock and Kümmel), all on one structure. The junction's potential comes from a slab of 61 atoms, with about 15 Å or more of each crystal, k-points that span 38 Å or more, a Gaussian smearing of 0.1 eV and no search for lower electronic states. Each crystal's potential comes from a bulk run of its own. The plane waves fade out smoothly around 450 eV in r²SCAN, 360 eV in PBEsol and 570 eV in LAK. The conductance per area, G, is averaged over the electrons' energies at 300 K, with the atoms at rest, and is summed over 2,391 inequivalent k-points in r²SCAN, which the program refined. With G₁ and G₂ the perfect crystals' ballistic conductances, the specific resistance is 1/G − (1/G₁ + 1/G₂)/2, a formula that takes the arriving electrons' directions to be randomised. 1 fΩ m² is 10⁻¹⁵ Ω m². Those sizes and methods are of the cell with 7.0 guests per nm². The clean boundary has the same cutoffs, in its own repeat.", "structure_found_by": "The clean boundary is flat, ordered and at 0 K. 1,082 trials on interatomic potentials, ranked by the learned potential PET-MAD, proposed its forms. r²SCAN relaxed the best in a periodic bicrystal, whose boundaries are about 12 Å apart, and this is the lowest that ended soundly, or the simplest that ties with it. It was then set between two perfect crystals at r²SCAN's lattice, which were held at the offset of that bicrystal's grains, and r²SCAN relaxed the 19 Å between them again, in a slab with about 7 Å or more of each. At 1.17 guests per nm², a learned potential proposed the guest's sites, r²SCAN relaxed 6 of them, and the lowest sound one was taken. Each denser cell starts from that site in a smaller repeat, with no new search, so it needn't be the lowest form at its coverage, and whether it would form wasn't calculated. Every cell was relaxed as a bicrystal with guests at one of its two boundaries, whose grains could part and slide, and then between perfect crystals as the clean one was. The guests are an ordered array, and not a random one. The dilute guest had no moment over 0.1 μB, so no cell has spin.", "tests": "On 15 ordered grain boundaries in 11 conductors, 25 Å of each crystal in the slab changed the resistance by at most 0.5%. Relaxing a region about 10 Å thicker around each of those boundaries changed its resistance by at most 2%. As a second code, SIESTA with TBtrans repeated 200 of our smaller ordered boundaries in PBEsol, on the same structures and by the same formula. Of those, 95 had a guest, and 183 were drawn at random. It gave no result on 2 more. Our DFT code's whole resistance differed from SIESTA's by a median 1.3%, and by at most 20%. In seven null tests, in which the guest was the host's own atom in a shaken supercell, the resistance came within 1.5% of the clean boundary's, and our margin for a real change is twice that. Without the refined run, what the guests add in the main method moved by a median 0.2% of the clean boundary's resistance, and by at most 3%, in 51 cells of 19 cases. A null test at copper's coherent twin was then 3.6% off, so without that run the margin is 7% at a boundary that reflects under a tenth.", "lab_check": "We found no usable measurement of what a known amount of an impurity adds to a boundary's resistance. On elemental metals' clean boundaries this method missed its lab check, as in earlier studies, since real polycrystals resisted up to several times as much.", "the_dilute_site": {"about": "In r²SCAN, PBEsol and RPBE, on r²SCAN's structures, scaled to each method's lattice, at a fixed length and at 0 K. A negative energy favours the boundary over the guest's lowest site in the bulk. In 20 tests, twice the area moved such an energy by about 0.04 eV on average (3 to 6% of the mean size), and by 0.2 eV at most. The lab check above isn't of these energies.", "sort": "in place of Cu", "distance_from_the_boundary's_plane_A": 0.0, "segregation_energy_eV": {"r²SCAN": -0.16, "PBEsol": -0.17, "RPBE": -0.15}}, "by_coverage": [{"guests_per_nm2": 1.17, "guests'_spacing_along_their_rows_and_between_those_A": [8.8, 9.8], "doubts": ["Some of these results are doubtful; see the notes after them."], "results": {"r²SCAN": {"specific_resistance_fOhm_m2": 0.131, "conductance_per_fOhm_m2": 1.004, "perfect_crystal's_ballistic_conductance_per_fOhm_m2": 1.16, "percent_of_channels_reflected": 13.2, "program's_estimate_of_the_k_sum's_error_in_the_conductance_percent": 0.5}, "PBEsol": {"specific_resistance_fOhm_m2": 0.129, "conductance_per_fOhm_m2": 1.008, "perfect_crystal's_ballistic_conductance_per_fOhm_m2": 1.16, "percent_of_channels_reflected": 13.0, "program's_estimate_of_the_k_sum's_error_in_the_conductance_percent": 0.5}, "LAK": {"specific_resistance_fOhm_m2": 0.135, "conductance_per_fOhm_m2": 0.9986, "perfect_crystal's_ballistic_conductance_per_fOhm_m2": 1.15, "percent_of_channels_reflected": 13.5, "program's_estimate_of_the_k_sum's_error_in_the_conductance_percent": 0.5}}, "clean_boundary's_specific_resistance_fOhm_m2": {"r²SCAN": 0.141, "PBEsol": 0.139, "LAK": 0.145}, "added_resistance_fOhm_m2": {"r²SCAN": -0.01, "PBEsol": -0.01, "LAK": -0.01}, "added_as_percent_of_the_clean": {"r²SCAN": -7, "PBEsol": -7, "LAK": -7}, "agreement": "All 3 methods with a value have it lower the resistance, by 7%.", "in_r²SCAN": {"guest's_neighbours_within_1.25_times_its_shortest_bonds_A": {"Cu": [2.62, 2.62, 2.62, 2.62, 2.64, 2.64, 2.64, 2.64, 2.68, 2.68, 2.7, 2.71]}, "widening_over_the_clean_boundary_A": 0.03, "grains'_slide_from_the_start_A": 0.0, "largest_change_in_a_distance_under_3.5_A_from_the_start_A": 0.0, "guest's_Bader_charge_e": 0.27}, "notes_on_the_results": {"doubts": ["In r²SCAN and PBEsol and LAK this cell or the clean one lacks the second, refined self-consistent run, so their difference is less sure."]}}, {"guests_per_nm2": 3.5, "guests'_spacing_along_their_rows_and_between_those_A": [4.4, 6.5], "doubts": ["Some of these results are doubtful; see the notes after them."], "results": {"r²SCAN": {"specific_resistance_fOhm_m2": 0.127, "conductance_per_fOhm_m2": 1.009, "perfect_crystal's_ballistic_conductance_per_fOhm_m2": 1.16, "percent_of_channels_reflected": 12.8, "program's_estimate_of_the_k_sum's_error_in_the_conductance_percent": 0.4}, "PBEsol": {"specific_resistance_fOhm_m2": 0.124, "conductance_per_fOhm_m2": 1.014, "perfect_crystal's_ballistic_conductance_per_fOhm_m2": 1.16, "percent_of_channels_reflected": 12.6, "program's_estimate_of_the_k_sum's_error_in_the_conductance_percent": 0.4}, "LAK": {"specific_resistance_fOhm_m2": 0.132, "conductance_per_fOhm_m2": 1.002, "perfect_crystal's_ballistic_conductance_per_fOhm_m2": 1.15, "percent_of_channels_reflected": 13.2, "program's_estimate_of_the_k_sum's_error_in_the_conductance_percent": 0.4}}, "clean_boundary's_specific_resistance_fOhm_m2": {"r²SCAN": 0.141, "PBEsol": 0.139, "LAK": 0.145}, "added_resistance_fOhm_m2": {"r²SCAN": -0.014, "PBEsol": -0.015, "LAK": -0.013}, "added_as_percent_of_the_clean": {"r²SCAN": -10, "PBEsol": -11, "LAK": -9}, "agreement": "All 3 methods with a value have it lower the resistance, by 9% to 11%.", "in_r²SCAN": {"guest's_neighbours_within_1.25_times_its_shortest_bonds_A": {"Cu": [2.63, 2.63, 2.63, 2.63, 2.64, 2.64, 2.64, 2.64, 2.69, 2.69, 2.7, 2.7]}, "widening_over_the_clean_boundary_A": 0.08, "grains'_slide_from_the_start_A": 0.0, "largest_change_in_a_distance_under_3.5_A_from_the_start_A": 0.08, "guest's_Bader_charge_e": 0.27}, "notes_on_the_results": {"doubts": ["In r²SCAN and PBEsol and LAK this cell or the clean one lacks the second, refined self-consistent run, so their difference is less sure."]}}, {"guests_per_nm2": 7.0, "guests'_spacing_along_their_rows_and_between_those_A": [3.6, 4.0], "doubts": ["Some of these results are doubtful; see the notes after them."], "results": {"r²SCAN": {"specific_resistance_fOhm_m2": 0.138, "conductance_per_fOhm_m2": 0.9975, "perfect_crystal's_ballistic_conductance_per_fOhm_m2": 1.16, "percent_of_channels_reflected": 13.8, "program's_estimate_of_the_k_sum's_error_in_the_conductance_percent": 0.3}, "PBEsol": {"specific_resistance_fOhm_m2": 0.134, "conductance_per_fOhm_m2": 1.004, "perfect_crystal's_ballistic_conductance_per_fOhm_m2": 1.16, "percent_of_channels_reflected": 13.4, "program's_estimate_of_the_k_sum's_error_in_the_conductance_percent": 0.4}, "LAK": {"specific_resistance_fOhm_m2": 0.146, "conductance_per_fOhm_m2": 0.9879, "perfect_crystal's_ballistic_conductance_per_fOhm_m2": 1.15, "percent_of_channels_reflected": 14.4, "program's_estimate_of_the_k_sum's_error_in_the_conductance_percent": 0.4}}, "clean_boundary's_specific_resistance_fOhm_m2": {"r²SCAN": 0.141, "PBEsol": 0.139, "LAK": 0.145}, "added_resistance_fOhm_m2": {"r²SCAN": -0.003, "PBEsol": -0.005, "LAK": 0.001}, "added_as_percent_of_the_clean": {"r²SCAN": -2, "PBEsol": -4, "LAK": 1}, "agreement": "The change is within our margin of 3% in some of the methods.", "in_r²SCAN": {"guest's_neighbours_within_1.25_times_its_shortest_bonds_A": {"Cu": [2.64, 2.64, 2.64, 2.64, 2.65, 2.65, 2.65, 2.65, 2.69, 2.69, 2.72, 2.73]}, "widening_over_the_clean_boundary_A": 0.15, "grains'_slide_from_the_start_A": 0.0, "largest_change_in_a_distance_under_3.5_A_from_the_start_A": 0.11, "guest's_Bader_charge_e": 0.27}, "notes_on_the_results": {"doubts": ["In r²SCAN and PBEsol and LAK this cell or the clean one lacks the second, refined self-consistent run, so their difference is less sure."]}}], "the_boundary": {"about": "In r²SCAN, for the clean boundary in the periodic bicrystal. A bond joins atoms within 3.05 Å. An atom is disturbed if its neighbours lie, as a root mean square, over a tenth of the shortest bond from their places in either grain.", "lattice_constants_A": [3.576, 3.576, 3.576], "energy_J_m2": 0.999, "excess_volume_A3_per_A2": 0.35, "repeat's_area_A2": 14.3, "the_boundary's_plane_is": "a mirror", "disturbed_atoms_per_nm2": 35.0, "net_bonds_missing_per_nm2": 21.0, "shortest_distances_A": {"bicrystal": {"Cu–Cu": 2.27}, "bulk": {"Cu–Cu": 2.53}}}, "structure_at_7.0_guests_per_nm2": {"guest's_place_among_the_atoms_between_counted_from_0": 11, "repeat_in_the_plane_A": [[3.5757, 0.0, 0.0], [-1.7878, 3.9977, 0.0]], "lower_crystal": {"fills_the_heights_below_A": 2.985, "vectors_A": [[-3.5757, 0.0, 0.0], [-1.7878, -3.9977, 0.0], [-1.7878, -1.5991, 0.7995]], "atoms_A": [["Cu", 0.891, 3.185, 6.583]]}, "atoms_between_A": [["Cu", 0.891, 1.585, 3.379], ["Cu", 0.891, 3.985, 4.185], ["Cu", -0.896, 2.383, 4.98], ["Cu", 0.891, 0.785, 5.784], ["Cu", 0.891, 3.181, 6.577], ["Cu", 2.679, 1.579, 7.384], ["Cu", -0.896, 3.979, 8.188], ["Cu", 0.891, 2.396, 8.963], ["Cu", 2.679, 0.772, 9.792], ["Cu", -0.897, 3.205, 10.654], ["Cu", 0.891, 1.62, 11.263], ["Zn", 2.679, 0.054, 12.42], ["Cu", 0.891, 1.621, 13.577], ["Cu", -0.897, 3.207, 14.187], ["Cu", 2.679, 0.773, 15.049], ["Cu", 0.891, 2.397, 15.878], ["Cu", -0.897, 3.981, 16.653], ["Cu", 2.679, 1.581, 17.456], ["Cu", 0.891, 3.183, 18.263], ["Cu", 0.891, 0.787, 19.056], ["Cu", -0.897, 2.385, 19.86], ["Cu", 0.891, 3.987, 20.656], ["Cu", 0.891, 1.587, 21.461]], "upper_crystal": {"fills_the_heights_above_A": 21.856, "vectors_A": [[3.5757, 0.0, 0.0], [1.7878, 3.9977, 0.0], [1.7878, 1.5991, 0.7995]], "atoms_A": [["Cu", 0.891, 3.187, 18.258]]}}, "run_times": ["r²SCAN relaxation between two leads, in our DFT code, 2 runs (41 atoms): 29 to 60 s each on 16 vCPUs (AMD EPYC).", "r²SCAN relaxation of a bicrystal and its third vector, in our DFT code (180 atoms): 133 s on 32 vCPUs (Intel Xeon).", "r²SCAN relaxation of a bicrystal and its third vector, in our DFT code (180 atoms): 12 s on one H200.", "r²SCAN relaxation between two leads, in our DFT code, 2 runs (82 to 246 atoms): 70 to 539 s each on 32 vCPUs (AMD EPYC).", "r²SCAN transmission in our DFT code (366 atoms): 786 s on one H100.", "PBEsol transmission in our DFT code (366 atoms): 615 s on one H100.", "LAK transmission in our DFT code (366 atoms): 882 s on one H100.", "r²SCAN transmission in our DFT code, 2 runs (61 atoms): 501 to 4,417 s each on 16 vCPUs (Intel Xeon).", "PBEsol transmission in our DFT code, 2 runs (61 atoms): 640 to 4,038 s each on 16 vCPUs (Intel Xeon).", "LAK transmission in our DFT code, 2 runs (61 atoms): 407 to 897 s each on 16 vCPUs (AMD EPYC).", "r²SCAN relaxation of a bicrystal and its third vector, in our DFT code, 4 runs (30 to 60 atoms): 8 to 49 s each on 16 vCPUs (AMD EPYC).", "r²SCAN transmission in our DFT code (122 atoms): 3,464 s on 32 vCPUs (AMD EPYC 9755).", "PBEsol transmission in our DFT code (122 atoms): 1,362 s on 32 vCPUs (AMD EPYC).", "LAK transmission in our DFT code (122 atoms): 1,555 s on 32 vCPUs (AMD EPYC)."]}